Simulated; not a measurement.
{"formula": "Sc4AgGaAl2", "space_group": "R-3m", "property": "surface energy and work function", "of": {"face": "(1 0 -1 1)", "terminations": ["Ag, with Sc at 0.52 Å beneath it as cut", "Sc, with Al at 0.52 Å, Sc at 1.02 Å and Ga at 1.53 Å beneath it as cut"]}, "method": {"name": "r²SCAN on a slab", "program": "dft", "known_error": "In our r²SCAN tests, work functions were 0.2 eV too low on average and up to 0.7 (37 faces of 16 crystals), and five elements' mean surface energies within 21% of measurement; compounds' are untested."}, "notes": ["The surface stress is rough: in our test on one face of a metal, it went from 0.8 to 1.9 N/m with the mesh and the thickness.", "The cut breaks 15.7 Sc–Al (2.90 to 2.97 Å), 13.1 Sc–Sc (3.35 to 3.43 Å), 10.5 Sc–Ag (2.95 to 2.97 Å), 7.9 Ag–Al (3.35 Å) and 5.2 Sc–Ga (2.92 Å) bonds per nm², for the two new faces together.", "The slab's two sides differ, so its energy and stress are their means, and any pair of numbers is in the order of the terminations.", "The slab is bare and stoichiometric. A learned potential (PET-OMat) chose its cut and starting positions, from which r²SCAN relaxed it, with its middle held. A reconstruction may have been missed, and no other thickness was tried."], "structure": {"cell": {"a": 4.789, "c": 23.502}, "sites": [["Sc", "6c", 0, 0, 0.1263], ["Sc", "6c", 0, 0, 0.3766], ["Ag", "3a", 0, 0, 0], ["Ga", "3b", 0, 0, 0.5], ["Al", "6c", 0, 0, 0.2527]], "relaxed_in": "r²SCAN", "starting_structure": "a calculated one from the Alexandria database", "slab": {"atoms": 24, "thickness_A": 12.3, "surface_cell": {"a": 4.79, "b": 8.31, "gamma": 106.8}}}, "values": {"mean_surface_energy_J_per_m2": 1.54, "work_function_eV": [3.69, 3.36], "mean_tensile_surface_stress_averaged_over_directions_N_per_m": 1.4, "outer_atoms_move_out_from_slab_middle_A": [{"Ag": -0.18}, {"Sc": -0.16}]}, "ground_state": {"method": "r²SCAN", "program": "dft", "energy_above_hull_meV_per_atom": 45, "magnetic_order": "none"}, "notes_on_the_results": {"notes": ["Another cut of this face gives 1.5 J/m², as the mean of its two sides.", "Another cut of this face gives 1.52 J/m²."]}, "run_times": {"this_property": ["The learned potential PET-OMat, first guess at the structure, which DFT may not use (8 atoms): 8 s on 4 vCPUs (Intel Xeon).", "The learned potential PET-OMat, screening and relaxations of candidate slabs, 3 runs (at most 112 atoms): from 44 s (1 face) to 4.3 min (15 faces) on 16 vCPUs (AMD EPYC), summing to 5.8 min.", "r²SCAN relaxation in a fixed cell, 6 runs (cell with vacuum): from 22 s (16 atoms, 64 k-points, 5 steps) to 4.5 min (48 atoms, 20 k-points, 6 steps) on 16 vCPUs (Intel Xeon), summing to 11 min.", "r²SCAN single point, 11 runs: from 15 s (8 atoms, 1,296 k-points) to 2.5 min (48 atoms, 42 k-points, cell with vacuum) on 16 vCPUs, summing to 14 min.", "Together these used 8.2 vCPU-hours.", "These runs were for 6 cuts of its faces together."]}}